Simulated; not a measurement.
{"formula": "CsMgPO4·6H2O", "space_group": "F-43m", "property": "refractive index and optical absorption", "method": {"name": "r²SCAN by independent particles, moved to HSE06's gap, without excitons, local fields, phonons or spin–orbit coupling", "program": "dft", "known_error": "In our tests on 54 crystals with direct gaps over 1.2 eV, it missed the refractive index measured below the gap by 3% on average, while Abbe numbers were about a quarter too high, and absorption near the edge was often only half the measured."}, "notes": ["The onsets share the error of HSE06's gap. In our tests on 19 crystals other than halides to which it gave over 6 eV, HSE06 missed the measured gap, mostly an edge of absorption, by 0.65 eV on average, and was usually too narrow.", "The remaining notes are on the crystal's structure and ground state.", "The gap in r²SCAN is typically 20 to 30% too narrow, by our tests."], "structure": {"cell": {"a": 10.019}, "sites": [["Cs", "4a", 0, 0, 0], ["Mg", "4c", 0.25, 0.25, 0.25], ["H", "48h", 0.1922, 0.1922, 0.5117], ["P", "4b", 0.5, 0.5, 0.5], ["O", "16e", 0.5891, 0.5891, 0.5891], ["O", "24g", 0.0439, 0.25, 0.25]], "relaxed_in": "r²SCAN", "starting_structure": "a measured one from the Crystallography Open Database"}, "values": {"refractive_index_at_long_wavelengths": 1.49, "electronic_permittivity": 2.23, "refractive_index_at_589_nm": 1.5, "abbe_number": 79, "onset_of_direct_absorption_at_1_per_μm_eV": 7.59, "onset_above_band_gap_eV": 1.15, "onset_of_direct_absorption_at_10_per_μm_eV": 8.16, "direct_absorption_at_589_nm_per_μm": 0, "efficiency_of_an_ideal_solar_cell_0.5_μm_thick_by_direct_absorption_percent": 0.0}, "ground_state": {"method": "r²SCAN", "program": "dft", "energy_above_hull_meV_per_atom": 0, "magnetic_order": "none"}, "notes_on_the_results": {"notes": ["Every transition is moved up by 1.10 eV, which makes the least direct gap 6.46 eV, as in HSE06. The band gap in HSE06 is 6.44 eV, and without phonons nothing is absorbed between the two.", "The transition across r²SCAN's least direct gap, at Γ, is forbidden or nearly so: its Kane energy 2|p|²/m is under 0.01 eV. The first transition at that point whose mean Kane energy is 1 eV or more lies 1.38 eV higher.", "Direct absorption that is under 1 per μm, but can still matter in a thick piece, begins at the least direct gap of 6.46 eV.", "Up to 13 eV, the mean ε₂, smoothed, has peaks of 0.86 at 8.9 eV, 1.8 at 10.1 eV and 2.5 at 11.4 eV."]}, "run_times": {"this_property": ["HSE06 single point with band energies (25 atoms, 3×3×3 k-mesh, bands at 3 k-points): 23 s on 16 vCPUs (AMD EPYC).", "r²SCAN single point with independent-particle optics, 2 runs (25 atoms, 4×4×4 k-mesh): 10 s (1 k-point for the optics, 42 empty bands) and 91 s (62 empty bands) on 4 vCPUs (AMD EPYC).", "Together these used 13 vCPU-minutes."]}}